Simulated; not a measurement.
{"formula": "Y2IrAuAl4", "space_group": "Amm2", "property": "Bader charges", "method": {"name": "r²SCAN, with Bader's analysis of the density", "program": "our DFT code", "known_error": "In our tests on over 100 crystals, our DFT code's and VASP's mean charges of an element differed by 0.01 e in the median, and by about 0.3 e at most, in perchlorates, where our DFT code's match a calculation with all the electrons."}, "notes": ["Sites are numbered by element in the order of the structure's list, and are given only where an element's atoms differ by 0.05 e or more.", "A Bader charge is not an oxidation state: in a salt it's usually smaller, and in an alloy it also counts how the atoms share the space.", "Our own script averages the atoms' charges, and gives any maximum of the density on a bond between two like atoms of a non-metal or metalloid to those atoms.", "Electrons between the atoms, as in an electride, count as an atom's unless the density has a maximum there.", "The values leave out spin–orbit coupling."], "values": {"mean_charges_e": {"Y": 1.66, "Ir": -4.34, "Au": -3.42, "Al": 1.11}, "charges_of_unlike_sites_e": {"Al1": 1.18, "Al2": 1.03}, "mean_basin_volumes_Å3": {"Y": 15.8, "Ir": 37.6, "Au": 34.4, "Al": 12.5}}, "structure": {"cell": {"a": 6.982, "b": 4.246, "c": 10.37}, "sites": [["Y", "2a", 0, 0, 0], ["Y", "2b", 0.5, 0, 0.1392], ["Ir", "2a", 0, 0, 0.2801], ["Au", "2b", 0.5, 0, 0.8561], ["Al", "4c", 0.1891, 0, 0.7161], ["Al", "4c", 0.2983, 0, 0.4213]], "relaxed_in": "r²SCAN", "starting_structure": "a calculated one from the Open Quantum Materials Database"}, "ground_state": {"method": "r²SCAN", "program": "our DFT code", "energy_above_hull_meV_per_atom": 50, "magnetic_order": "none"}, "run_times": {"this_property": ["Our DFT code, r²SCAN single point with Bader charges (8 atoms, 576 k-points): 36 s on 4 vCPUs (AMD EPYC)."]}}